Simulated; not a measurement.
{"formula": "K2Na4Be2O5", "space_group": "P4_2/mnm", "property": "band gap under pressure", "method": {"name": "r²SCAN, from cells of slightly less and more volume with the shape and atoms relaxed, at 0 K", "program": "dft", "known_error": "In our tests of r²SCAN on nine mostly stiff crystals without moments, the gap's dE/d ln V was on average 1.0 eV from the measured one and its dE/dP 7 meV per GPa, though a soft crystal's error per GPa can be many times that."}, "notes": ["The remaining notes are on the crystal's structure and ground state.", "The gap in r²SCAN is typically 20 to 30% too narrow, by our tests."], "structure": {"cell": {"a": 5.923, "c": 9.948}, "sites": [["K", "4f", 0.32, 0.32, 0], ["Na", "4d", 0, 0.5, 0.25], ["Na", "4e", 0, 0, 0.2256], ["Be", "4g", 0.1873, 0.8127, 0], ["O", "2a", 0, 0, 0], ["O", "8j", 0.2257, 0.2257, 0.3619]], "relaxed_in": "r²SCAN", "starting_structure": "a calculated one from the Materials Project"}, "values": {"gap_slope_with_pressure_meV_per_GPa": 74.0, "gap_slope_with_log_volume_eV": -4.46, "least_direct_gap_slope_with_log_volume_eV": -4.5, "hydrostatic_bulk_modulus_GPa": 60.4}, "ground_state": {"method": "r²SCAN", "program": "dft", "energy_above_hull_meV_per_atom": 0, "band_gap_eV": 3.17, "magnetic_order": "none"}, "notes_on_the_results": {"notes": ["With 2% less and more volume (steps of 0.02 in ln V), and the shape and atoms relaxed, the pressure changes by +1.26 and −1.15 GPa, which is a bulk modulus of 60.4 GPa. Each 1% of volume changes a by 0.31% and c by 0.37%.", "The r²SCAN gap changes by +90 meV when squeezed and by −89 meV when stretched, so dE/d ln V is −4.46 eV and dE/dP is 74.0 meV per GPa.", "The least direct gap changes by +90 meV when squeezed and by −90 meV when stretched, so its dE/d ln V is −4.50 eV and its dE/dP is 74.6 meV per GPa."]}, "run_times": {"this_property": ["r²SCAN relaxation in a fixed cell, 5 runs (26 atoms, 128 k-points): from 10 s (1 step) to 24 s (5 steps) on 16 vCPUs (AMD EPYC), summing to 78 s.", "r²SCAN single point with band energies, 3 runs (26 atoms, 36 k-points, bands at 48 k-points): 10 s each on 16 vCPUs (AMD EPYC), summing to 30 s.", "Together these used 29 vCPU-minutes."]}}